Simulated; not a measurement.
{"step": "Ti(NH2)* → Ti* + NH2*", "face": "TiN(100)", "about": "Part of a network of reactions for the thermal atomic layer deposition of TiN on itself. The slab was cut from the crystal at rev-vdW-DF2's lattice (a = 4.230 Å), and is 6.4 Å thick, with its lowest 50% of atoms held and N and Ti outermost. In rev-vdW-DF2 it had the lowest surface energy of 6 endings with the film's own formula, of 6 low-index faces that aren't polar, each in its smallest cell. In rev-vdW-DF2's tests of this slab with Cl, CO and an adatom, a finer k-mesh than the energies' moved an energy of adsorption by up to 0.03 eV (1.4%), a wider cell (where the site was the same) by 0.010 eV (0.5%), and more held layers by 0.12 eV (6.2%), where the percentages are of those energies' mean size. Its low work function can bring the program's warning of density in the vacuum, but 7.5 Å more vacuum moved the energies of NH₃, NH₂ and Br by under 0.001 eV (0.1% of their binding). Vibrations are taken on a rigid slab, so by the reduced mass the stretch of a bond to one of its N, other than H's, can be a quarter or more too low.", "method": "Plane-wave PAW DFT in our DFT code. rev-vdW-DF2 made the structures and vibrations, from starts that learned potentials proposed, and r²SCAN+rVV10, optB88-vdW and RPBE are single points on those structures. optB88-vdW is close kin to rev-vdW-DF2, so their agreement shows little, and RPBE has no dispersion, so it binds large fragments too weakly. A star marks what is adsorbed. Each fragment is alone in its cell on a clean face, where a film that grows is crowded and rough. Energies are electronic, with no zero-point energy unless they say so. The slab is Ti48N48, with its lowest 48 atoms held, in a cell of 1.07 nm² by 22.5 Å, with a dipole correction. Its k-mesh is 2×2 shifted for structures and 3×3 for energies, which are extrapolated from a Gaussian smearing of 0.2 eV. Each energy had a search for lower electronic states. rev-vdW-DF2's also tested for a magnet, and the other methods have spin only where it found one. Wavenumbers are with the slab held still, so by the reduced mass the stretch of a bond to one of its atoms is too low, by up to about half where that atom is much the lighter. Reactants and products are each at their lowest found, and apart, from runs that aren't among those timed here. Atoms count as bonded within 1.22 times the sum of their covalent radii plus 0.1 Å, and hollows of different stacking aren't told apart.", "search": "The learned potential PET-MAD began 18 scans and 40 guesses with the bonds half made, and refined the lowest, which it also tried at 24 other places. Another learned potential climbed from 32 copies of the lowest tops. DFT tried 2 of the lowest paths, and a lower one may exist. Moves between sites and conformers are taken to be faster than the step. One calculator jumped between all these structures, which is the likely cause of any warning on its trajectory's energy.", "known_errors": ["Against 15 barriers of small molecules on Ru, Rh, Ir and NiAl, derived from measurements (three are those of functionals that match molecular beams, one of them RPBE), the mean absolute error was 0.41 eV (46% of the mean size) in rev-vdW-DF2, 0.50 (55%) in r²SCAN+rVV10, 0.35 (39%) in optB88-vdW and 0.16 (18%) in RPBE. On average rev-vdW-DF2 put the 7 from the gas 0.56 eV (77%) too low, the 5 splittings on the surface 0.29 eV (31%) too low and the 3 recombinations 0.28 eV (22%) too high. In rev-vdW-DF2, 29 differences between them of over 0.2 eV (0.87 on average) were 58% off, and 86% had the right sign. So rev-vdW-DF2 missed our pass mark (0.2 eV and 25%, with differences under 50% off and 85% right in sign). RPBE met it. Trends between faces are barely tested. No measured case had a halogen, a precursor or a large ligand, or was on Mo or a silicide.", "In all 26 whole reactions that were checked against tabulated enthalpies (of metal halides, carbonyls and RuO₄), all four methods put the way from the gaseous precursor to the film too far uphill, by a mean 1.6 to 1.9 eV a molecule (47% to 57% of the mean size). Their spread doesn't show this error, and how it's shared among the steps is unknown.", "A random 162 steps were searched again on PET-MAD alone, about three times as hard and from another seed. In rev-vdW-DF2 its top was over 0.1 eV lower (about 14% of a typical barrier) in 24, and that much higher in 11. Only 10 of the lower ones were converged saddles that lead to the products, and those were at most 0.5 eV lower.", "As a test of the program alone, VASP made r²SCAN+rVV10 single points on the same structures for 1099 steps of smaller fragments without spin. Its barriers differed from our DFT code's by a mean 0.004 eV (0.6% of their mean size), and by at most 0.03."], "outcome": "The top is a saddle that was converged on DFT's forces, with a negative curvature along its mode. DFT relaxations from its two sides gave the structures before and after it. Those could stop at 0.05 eV/Å, so either may be a shelf and no true minimum.", "top_above_the_reactants_eV": {"rev-vdW-DF2": 1.53, "r²SCAN+rVV10": 1.82, "optB88-vdW": 1.53, "RPBE": 1.62, "range": "0.29 eV, 18% of their mean size (0.29 eV without RPBE)"}, "reaction_energy_eV": {"rev-vdW-DF2": 1.36, "r²SCAN+rVV10": 1.63, "optB88-vdW": 1.35, "RPBE": 1.36, "range": "0.28 eV, 20% of their mean size (0.28 eV without RPBE)", "signs": "agree"}, "rates": {"about": "By transition-state theory, at kT/h over the highest in free energy of the top and the two sides, with no tunnelling, diffusion or count of equivalent paths. Where two fragments meet, a constant is per site, and is to be multiplied by both coverages. The adsorbate's atoms vibrate harmonically on a rigid slab, with imaginary modes and those under 50 cm⁻¹ raised to that, which understates the entropy of what is loosely bound.", "°C": [200, 300, 400], "forward": {"rev-vdW-DF2_zero_point_change_to_the_top_eV": -0.01, "rev-vdW-DF2_prefactor_over_the_top_at_300_°C_per_s": "2.2e+12", "log10_rate_constant_per_s": {"rev-vdW-DF2": [-3.9, -1.0, 1.0], "r²SCAN+rVV10": [-7.0, -3.6, -1.2], "optB88-vdW": [-3.8, -1.0, 1.0], "RPBE": [-4.9, -1.8, 0.3], "range": [3.2, 2.6, 2.2], "range_without_RPBE": [3.2, 2.6, 2.2]}}, "backward": {"rev-vdW-DF2_zero_point_change_to_the_top_eV": 0.01, "rev-vdW-DF2_prefactor_over_the_top_at_300_°C_per_s": "1.6e+12", "log10_rate_constant_per_s": {"rev-vdW-DF2": [10.3, 10.6, 10.9], "r²SCAN+rVV10": [10.1, 10.5, 10.7], "optB88-vdW": [10.2, 10.5, 10.8], "RPBE": [9.4, 9.8, 10.2], "range": [0.9, 0.8, 0.7], "range_without_RPBE": [0.2, 0.1, 0.2]}}}, "in_rev-vdW-DF2": {"apart": {"Ti(NH2)*": "Ti to 1 N and 4 Ti; N to 1 Ti", "Ti*": "Ti to 2 N and 2 Ti", "NH2*": "N to 1 Ti"}, "along_the_path": {"before": {"eV_against_the_top_on_the_structures_mesh": -1.57, "parting_Ti1–N2_Å": 2.01, "bonded": "Ti to 1 N and 4 Ti; N to 1 Ti"}, "top": {"eV_against_the_top_on_the_structures_mesh": 0.0, "parting_Ti1–N2_Å": 4.3, "bonded": "Ti to 2 N and 2 Ti; N to 1 Ti"}, "after": {"eV_against_the_top_on_the_structures_mesh": -0.08, "parting_Ti1–N2_Å": 4.74, "bonded": "Ti to 2 N and 2 Ti; N to 2 Ti"}}, "at_the_top": {"bonds_to_the_slab_Å": {"Ti1–N(s)": [2.01, 2.02], "Ti1–Ti(s)": [2.43, 2.44], "N2–Ti(s)": [2.08]}, "own_bonds_Å": {"N2–H3": 1.02, "N2–H4": 1.02}, "bader_charge_e": 0.17, "bader_charges_e": {"Ti1": 0.77, "N2": -1.21, "H3": 0.31, "H4": 0.31}, "work_function_eV": {"clean": 3.17, "with_it": 3.08}, "d_band_centre_of_the_bonded_atoms_when_clean_eV": 0.79, "largest_move_of_a_slab_atom_Å": 0.27, "wavenumbers_cm-1": "89i 162 187 202 309 416 449 483 613 1475 3354 3456", "structure_Å": "Ti1 0.00 0.00 1.59; N2 -1.00 -4.17 1.94; H3 -1.72 -3.75 2.53; H4 -0.34 -4.67 2.54; Ti(s) -1.42 0.97 -0.15; Ti(s) 1.42 -0.94 -0.14; N(s) 0.78 1.19 0.16; N(s) -0.79 -1.15 0.15; Ti(s) -0.44 -3.39 0.10"}}, "run_times": ["a search for a fragment's poses with the learned potential PET-MAD (100 atoms): 129 s on 16 vCPUs (AMD EPYC).", "a search for a step's saddles with the learned potential PET-MAD (100 atoms): 798 s on 16 vCPUs (AMD EPYC).", "rev-vdW-DF2 search for a saddle and its ends in our DFT code, with the learned potential PET-MAD choosing the steps (100 atoms): 939 s on 16 vCPUs (AMD EPYC).", "rev-vdW-DF2 relaxation of a slab in our DFT code (96 atoms): 72 s on 16 vCPUs (Intel Xeon).", "rev-vdW-DF2 single point on a slab in our DFT code, with a search for lower electronic states, 3 runs (96 to 100 atoms): 50 to 317 s each on 16 vCPUs (AMD EPYC, Intel Xeon).", "r²SCAN+rVV10 single point on a slab in our DFT code, with a search for lower electronic states, 2 runs (96 to 100 atoms): 131 to 154 s each on 16 vCPUs (AMD EPYC).", "optB88-vdW single point on a slab in our DFT code, with a search for lower electronic states, 2 runs (96 to 100 atoms): 51 to 105 s each on 16 vCPUs (AMD EPYC, Intel Xeon).", "RPBE single point on a slab in our DFT code, with a search for lower electronic states, 2 runs (96 to 100 atoms): 41 to 47 s each on 16 vCPUs (AMD EPYC, Intel Xeon).", "searches for saddles and their ends with a learned potential, and not DFT (100 atoms): 27 s on one shared H100.", "rev-vdW-DF2 force constants of an adsorbate by finite differences in our DFT code (100 atoms): 524 s on 16 vCPUs (AMD EPYC)."]}